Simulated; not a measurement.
{"formula": "LaPdIn2", "space_group": "Cmcm", "property": "surface energy and work function", "of": {"face": "(0 0 1)", "termination": "In, with LaPd at 1.50 Å beneath it as cut"}, "method": {"name": "r²SCAN on a slab", "program": "dft", "known_error": "In our r²SCAN tests, work functions were 0.2 eV too low on average and up to 0.7 (37 faces of 16 crystals), and five elements' mean surface energies within 21% of measurement; compounds' are untested."}, "notes": ["The surface stress is rough: in our test on one face of a metal, it went from 0.8 to 1.9 N/m with the mesh and the thickness.", "The slab is bare and stoichiometric. A learned potential (PET-OMat) chose its cut and starting positions, from which r²SCAN relaxed it. A reconstruction may have been missed, and no other thickness was tried."], "caution": "The crystal's structure or ground state is in some doubt; see the notes after the results.", "structure": {"cell": {"a": 4.679, "b": 10.833, "c": 7.528}, "sites": [["La", "4c", 0, 0.0755, 0.25], ["Pd", "4c", 0, 0.7941, 0.25], ["In", "8f", 0, 0.3596, 0.0512]], "relaxed_in": "r²SCAN", "starting_structure": "a measured one from the Crystallography Open Database", "slab": {"atoms": 16, "thickness_A": 15.1, "surface_cell": {"a": 4.68, "b": 5.9, "gamma": 66.6}}}, "values": {"surface_energy_J_per_m2": 1.06, "work_function_eV": 3.94, "tensile_surface_stress_averaged_over_directions_N_per_m": 1.6, "outer_atoms_move_out_from_slab_middle_A": {"In": -0.16}}, "ground_state": {"method": "r²SCAN", "program": "dft", "energy_above_hull_meV_per_atom": 4, "magnetic_order": "none"}, "notes_on_the_results": {"notes": ["The cut breaks 15.8 La–In (3.33 Å), 11.8 In–In (3.14 to 3.42 Å) and 7.9 Pd–In (2.81 Å) bonds per nm², for the two new faces together.", "Another cut of this face gives 1.12 J/m², as the mean of its two sides.", "Another cut of this face gives 1.06 J/m², as the mean of its two sides.", "The remaining notes are on the crystal's structure and ground state.", "Learned potentials relaxed some other structures of this formula and put them higher, and DFT didn't calculate them, so one may still be lower."]}, "run_times": {"this_property": ["The learned potential PET-OMat, first guess at the structure, which DFT may not use (8 atoms): 8 s on 4 vCPUs (AMD EPYC).", "The learned potential PET-OMat, screening and relaxations of candidate slabs, 3 runs (at most 112 atoms): from 46 s (1 face) to 4.1 min (13 faces) on 16 vCPUs (AMD EPYC), summing to 5.8 min.", "r²SCAN relaxation in a fixed cell, 5 runs (cell with vacuum): from 29 s (16 atoms, 64 k-points, 5 steps) to 1.9 min (32 atoms, 35 k-points, 6 steps) on 16 vCPUs (AMD EPYC), summing to 4.8 min.", "r²SCAN single point, 9 runs: from 18 s (8 atoms, 1,296 k-points) to 2.1 min (32 atoms, 70 k-points, cell with vacuum) on 16 vCPUs (AMD EPYC), summing to 6.6 min.", "Together these used 4.6 vCPU-hours.", "These runs were for 5 cuts of its faces together."]}}